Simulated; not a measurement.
{"formula": "K3AlSb2", "space_group": "Ibam", "property": "effective masses", "method": {"name": "r²SCAN+rVV10 without spin–orbit coupling or phonons, as the bare bands' conductivity masses, averaged over each edge's carriers at 300 K", "program": "The DFT code and BoltzTraP2 26.3.1", "known_error": "In our tests against HSE06 with spin–orbit coupling, r²SCAN's mean masses were 8% off for the electrons of 12 semiconductors and 13% off for the holes of nine, which were mostly too light."}, "notes": ["A carrier's mass is the harmonic mean over directions.", "The distance to the next band is the least at one k-point, among the states within 0.1 eV of the edge.", "Coordinates of k are in the reciprocal axes of the conventional cell.", "The remaining notes are on the crystal's structure and ground state.", "The gap in r²SCAN+rVV10 is typically 20 to 30% too narrow, by our tests."], "caution": "Some of these results are doubtful; see the notes after them.", "values": {"electron_mass_mₑ": 0.5, "electron_masses_by_direction_mₑ": {"along c": 0.43, "along a": 0.5, "along b": 0.6}, "electron_density_of_states_mass_mₑ": 0.85, "effective_density_of_conduction_states_at_300_K_per_cm3": 2e+19, "conduction_bottom_at": "near k = (0, 1, 0.33)", "distance_to_the_next_conduction_band_eV": 0.54, "hole_mass_mₑ": 1.4, "hole_masses_by_direction_mₑ": {"along c": 0.61, "along a": 2.1, "along b": 15}, "hole_density_of_states_mass_mₑ": 2.2, "effective_density_of_valence_states_at_300_K_per_cm3": 8.3e+19, "valence_top_at": "zone-boundary point k = (0, 1, 0)", "distance_to_the_next_valence_band_eV": 0.15}, "structure": {"cell": {"a": 8.394, "b": 14.85, "c": 7.105}, "sites": [["K", "4a", 0, 0, 0.25], ["K", "8j", 0.1977, 0.3234, 0], ["Al", "4b", 0.5, 0, 0.25], ["Sb", "8j", 0.1857, 0.5941, 0]], "relaxed_in": "r²SCAN+rVV10", "starting_structure": "a calculated one, made by putting other elements into a structure from the Materials Project or the Crystallography Open Database and relaxing it with the learned potential PET-OMat"}, "ground_state": {"method": "r²SCAN+rVV10", "program": "dft", "energy_above_hull_meV_per_atom": 0, "magnetic_order": "none"}, "notes_on_the_results": {"notes": ["HSE06 puts the conduction bottom at Γ, so the electrons' masses may differ from these."]}, "run_times": {"this_property": ["r²SCAN+rVV10 single point with band energies, 6 runs (12 atoms, 24 k-points): from 8 s (bands at 30 k-points) to 40 s (bands at 320 k-points) on 16 vCPUs, summing to 2.3 min.", "r²SCAN+rVV10 single point with band energies (12 atoms, 24 k-points, bands at 1 k-point): 4 s on 4 vCPUs (AMD EPYC).", "BoltzTraP2, band interpolation and Boltzmann transport (12 atoms, 6 bands, 547 irreducible k-points): 10 s on 4 vCPUs (AMD EPYC).", "Together these used 37 vCPU-minutes."]}}